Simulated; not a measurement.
{"formula": "BaCaSc2F10", "space_group": "I4/mmm", "property": "electric field gradients and quadrupole couplings", "method": {"name": "r²SCAN", "program": "dft", "known_error": "In our tests on 74 crystals, 83 quadrupole couplings of various elements lay typically 10% from the measured ones, and within 25% four times in five, though small ones can be far off."}, "notes": ["The gradients are for atoms at rest. Vzz is the tensor's principal value of largest size. A coupling is the size of eQVzz/h, for the isotope's tabulated quadrupole moment Q (Stone, IAEA, INDC(NDS)-0833, 2021). A site's number counts its element's sites in the structure's order.", "The remaining notes are on the crystal's structure and ground state.", "The gap of a halide in r²SCAN is typically 25 to 35% too narrow, by our tests."], "caution": "Some of these results are doubtful; see the notes after them.", "structure": {"cell": {"a": 7.8, "c": 11.408}, "sites": [["Ba", "4d", 0, 0.5, 0.25], ["Ca", "4e", 0, 0, 0.2576], ["Sc", "8h", 0.2615, 0.2615, 0], ["F", "8i", 0.3285, 0, 0], ["F", "16m", 0.1786, 0.1786, 0.1588], ["F", "16n", 0, 0.2319, 0.3943]], "relaxed_in": "r²SCAN", "starting_structure": "a guess, made by putting other elements into another crystal's structure, and relaxing or resizing it with learned potentials"}, "values": {"sites": {"Ba": {"Vzz_1e21_V_per_m2": -1.15, "asymmetry": 0.0, "isotope": "137Ba", "quadrupole_coupling_size_MHz": 6.56, "highest_NQR_line_MHz": 3.28}, "Ca": {"Vzz_1e21_V_per_m2": 0.37, "asymmetry": 0.0, "isotope": "43Ca", "quadrupole_coupling_size_MHz": 0.361, "highest_NQR_line_MHz": 0.077}, "Sc": {"Vzz_1e21_V_per_m2": -3.03, "asymmetry": 0.63, "Vzz_axis": "along c", "isotope": "45Sc", "quadrupole_coupling_size_MHz": 16.1, "highest_NQR_line_MHz": 3.31}, "F1": {"Vzz_1e21_V_per_m2": 7.23, "asymmetry": 0.2}, "F2": {"Vzz_1e21_V_per_m2": 4.93, "asymmetry": 0.19}, "F3": {"Vzz_1e21_V_per_m2": 2.52, "asymmetry": 0.85}}}, "ground_state": {"method": "r²SCAN", "program": "dft", "energy_above_hull_meV_per_atom": 2, "magnetic_order": "none"}, "notes_on_the_results": {"notes": ["Where the asymmetry is near 1, Vzz's sign and axis say little."]}, "run_times": {"this_property": ["r²SCAN single point with electric field gradients (28 atoms, 5×5×5 k-mesh): 15 s on 4 vCPUs (AMD EPYC)."]}}